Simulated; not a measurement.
{"formula": "YbAl2C2", "space_group": "P-3m1", "property": "relaxed structure and formation energy", "method": {"name": "r²SCAN", "program": "dft", "known_error": "On alloys and other crystals with few anions or none in our tests, it missed measured formation enthalpies by 0.05 eV per atom and volumes by 1.5% on average. Its competing phases and elements may have used any of our builds. Put on one zero, their energies agreed within 0.13 meV per atom in nine of ten, but about one magnetic run in fifty ended in another state."}, "notes": ["A learned potential took the relaxation's first steps, and DFT finished it. No distortion of lower symmetry was looked for, except any that an order of spins or orbitals brings, so the crystal may be unstable against one.", "The values with spin–orbit coupling rest on a further run, with no atom moved and the spins started along c. All the others leave it out.", "The hull is built from a list of measured and predicted phases of these elements, in the same method. Most of those were relaxed by a learned potential and then loosely by DFT, which in a few left the potential's cell as it was.", "The states at the Fermi level are averaged over about 0.1 eV.", "The formation energy is relative to fcc Yb, fcc Al and graphite.", "Our list of phases has no other structure of this formula, so none was compared.", "r²SCAN binds trivalent Yb too weakly, by about 0.6 eV for each Yb atom beyond its usual error, and divalent YbCl₂ by 0.4, in our tests against measurement. It also puts Yb's filled 4f levels too high, which narrows the gap of a compound of divalent Yb or closes it."], "caution": "Some of these results are doubtful; see the notes after them.", "structure": {"cell": {"a": 3.459, "c": 6.096}, "sites": [["Yb", "1a", 0, 0, 0], ["Al", "2d", "1/3", "2/3", 0.362], ["C", "2d", "1/3", "2/3", 0.715]], "relaxed_in": "r²SCAN", "before_relaxation": {"source": "a calculated one from the Open Quantum Materials Database", "space_group": "P-3m1", "cell": {"a": 3.461, "c": 6.226}, "sites": [["Yb", "1a", 0, 0, 0], ["Al", "2d", "1/3", "2/3", 0.363], ["C", "2d", "1/3", "2/3", 0.7153]]}}, "values": {"formation_energy_eV_per_atom": -0.414, "energy_above_hull_meV_per_atom": 0, "cohesive_energy_eV_per_atom": 5.3, "band_gap_eV": 0.0, "states_at_fermi_level_per_eV_per_atom": 0.55, "unenhanced_sommerfeld_coefficient_mJ_per_K2_per_mol_of_atoms": 1.3, "density_g_per_cm3": 6.6, "volume_Å3_per_atom": 12.63, "magnetic_order": "ferromagnetic", "kind_of_order_is_decided_in_this_method": false, "net_moment_μB_per_formula_unit": 0.13, "formation_energy_with_spin_orbit_eV_per_atom": -0.424, "band_gap_with_spin_orbit_eV": 0.0, "states_at_fermi_level_with_spin_orbit_per_eV_per_atom": 0.91, "dimensions_of_bonding": 3, "is_polar": false, "nearest_neighbours_Å": {"Al–C": 2.05, "Yb–C": 2.65}, "neighbours": {"Yb": "6 C at 2.65 Å, 6 Al at 2.98 Å and 6 Yb at 3.46 Å [YbC₆ octahedron, angles 82 to 98°]", "Al": "4 C (3 at 2.05 and 1 at 2.15 Å), 3 Al at 2.61 Å and 3 Yb at 2.98 Å [AlC₄ tetrahedron, angles 103 to 115°]", "C": "4 Al (3 at 2.05 and 1 at 2.15 Å) and 3 Yb at 2.65 Å"}, "lowest_mixture_of_other_formulas": [{"formula": "YbAl3C3", "space_group": "P6_3/mmc", "share_of_atoms": 0.747, "formation_energy_eV_per_atom": -0.353, "structure_is_by_analogy": true}, {"formula": "Yb2C3", "space_group": "P2_1/c", "share_of_atoms": 0.133, "formation_energy_eV_per_atom": -0.347, "structure_is_by_analogy": true}, {"formula": "YbAl2", "space_group": "Fd-3m", "share_of_atoms": 0.12, "formation_energy_eV_per_atom": -0.492, "structure_is_from": "the Materials Project"}], "energy_above_that_mixture_meV_per_atom": -45}, "notes_on_the_results": {"notes": ["Through its 6 C, Yb shares edges with 6 Yb and 6 Al, and corners with 12 Al. Through its 4 C, Al shares edges with 3 Yb and 3 Al, and corners with 6 Yb and 6 Al (Al–C–Al 115°).", "The relaxed crystal is itself among the listed phases, one from OQMD.", "The magnetic order is undecided, since the lowest states are too close to rank with confidence. DFT often gives a metal weak moments that the real one lacks, so this one's may not be real.", "Spin–orbit coupling's change in the states at the Fermi level is so large that it may come from a sharp peak in the density of states, and is then unreliable."]}, "run_times": {"relaxation_and_ground_state": ["The learned potential PET-MAD, first guess at the structure, which DFT may not use (5 atoms): 15 s on 4 vCPUs (AMD EPYC).", "r²SCAN single point, 5 runs: from 7 s (5 atoms, 196 k-points, spin-polarised) to 30 s (5 atoms, 1,568 k-points, spin-polarised) on 4 vCPUs (Intel Xeon), summing to 67 s.", "r²SCAN single point, 3 runs (10 atoms, spin-polarised): from 8 s (288 k-points, light settings) to 13 s (784 k-points) on 16 vCPUs (Intel Xeon), summing to 34 s.", "r²SCAN relaxation (5 atoms, 648 k-points, spin-polarised, 7 steps): 11 s on 16 vCPUs (Intel Xeon).", "r²SCAN single point with band energies (5 atoms, 1,568 k-points, bands at 348 k-points, spin-polarised): 10 s on 16 vCPUs (Intel Xeon).", "r²SCAN single point with density of states (5 atoms, 375 k-points, 3,000-point k-mesh for the density of states, spin-polarised): 23 s on 4 vCPUs (Intel Xeon).", "r²SCAN+SOC single point with density of states (5 atoms, 375 k-points, 3,000-point k-mesh for the density of states): 16 s on 16 vCPUs (Intel Xeon).", "Together these used 26 vCPU-minutes."]}}